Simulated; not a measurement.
{"formula": "RbSnPSe4", "space_group": "P2_1/m", "property": "Mössbauer parameters", "of": {"nucleus": "119Sn"}, "method": {"name": "r²SCAN+rVV10", "program": "dft", "known_error": "In our tests its isomer shifts missed 27 measured ones by 0.12 mm/s on average, and its splittings were typically a quarter off, and too large for tin(II)."}, "notes": ["The parameters are for atoms at rest. Velocities are for the γ ray of 23.87 keV. The splitting has the sign of eQVzz, for the excited level's tabulated quadrupole moment Q of −132 mb (Stone, IAEA, INDC(NDS)-0833, 2021).", "The isomer shift is against CaSnO₃ or SnO₂, from the density at the nucleus by a straight line that is fitted to the measured shifts of 27 sites. How well it ranks similar crystals hasn't been tested.", "Spin–orbit coupling is left out, which can move the gradients at and beside Sn. In our tests it moved some heavy elements' by next to nothing, and Bi's in Bi₂Se₃ by over half.", "The remaining notes are on the crystal's structure and ground state.", "The gap in r²SCAN+rVV10 is typically 20 to 30% too narrow, by our tests."], "values": {"sites": {"Sn": {"isomer_shift_mm_per_s": 3.9, "quadrupole_splitting_mm_per_s": -0.7, "Vzz_1e21_V_per_m2": 8.41, "asymmetry": 0.17, "Vzz_axis": "along b"}}}, "structure": {"cell": {"a": 6.673, "b": 6.941, "c": 9.349, "beta": 109.44}, "sites": [["Rb", "2e", 0.2181, 0.25, 0.4288], ["Sn", "2e", 0.2642, 0.25, 0.9654], ["P", "2e", 0.6975, 0.25, 0.8125], ["Se", "2e", 0.8913, 0.25, 0.0571], ["Se", "2e", 0.9014, 0.25, 0.6704], ["Se", "4f", 0.512, 0.0041, 0.2342]], "relaxed_in": "r²SCAN+rVV10", "starting_structure": "a calculated one, made by putting other elements into a structure from the Materials Project or the Crystallography Open Database and relaxing it with the learned potential PET-OMat"}, "ground_state": {"method": "r²SCAN+rVV10", "program": "dft", "energy_above_hull_meV_per_atom": 43, "magnetic_order": "none"}, "notes_on_the_results": {"notes": ["By Löwdin's projections, Sn's valence shell holds 1.94 s and 1.62 p electrons, of which the p orbital along the axis of Vzz holds 0.49 electrons, and the two across it 0.56 each on average. These counts move charge from anions to cations, so they compare only between sites with like neighbours, and to about 0.03 electron. In our tests an imbalance of under 0.2 electron followed the gradient poorly. In a few test crystals an s electron was worth about +3.6 mm/s of shift, and a p electron −0.4."]}, "run_times": {"this_property": ["r²SCAN+rVV10 single point with electric field gradients (14 atoms, 96 k-points): 11 s on 16 vCPUs (Intel Xeon).", "r²SCAN+rVV10 single point (14 atoms, 96 k-points): 15 s on 16 vCPUs (Intel Xeon).", "Together these used 6.9 vCPU-minutes."]}}